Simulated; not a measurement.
{"formula": "RbFe(SO4)2", "space_group": "P-3", "property": "lattice thermal conductivity", "of": {"temperature_K": 600}, "method": {"name": "the phonons' Boltzmann equation with three-phonon, four-phonon and isotope scattering but none by spins, and wave-like tunnelling between branches, on forces from r²SCAN+U", "program": "The DFT code, phono3py 4.13 and FourPhonon 1.3, with our own scripts for the force constants", "known_error": "In our tests near 300 K, some in PBEsol, crystals that were too anharmonic for this method or had imaginary modes came out at 0.3 to 4 times the measured value."}, "notes": ["The crystal is taken as perfectly ordered, and any mixing of its elements on one kind of site, as in a solid solution, would usually lower the conductivity, and greatly if their masses differ widely.", "An element's sites are numbered in the order in which the structure lists them.", "Wavevectors q are in the reciprocal axes of the conventional cell.", "The remaining notes are on the crystal's structure and ground state.", "In our tests on oxides, the gap in r²SCAN with a U missed measured ones by 0.5 eV on average, and was about as often too wide as too narrow.", "r²SCAN+U can choose the wrong magnetic order, or give one to a crystal that really has none."], "caution": "Some of these results are doubtful; see the notes after them.", "values": {"conductivity_W_per_m_K": null}, "structure": {"cell": {"a": 4.871, "c": 8.328}, "sites": [["Rb", "1a", 0, 0, 0], ["Fe", "1b", 0, 0, 0.5], ["S", "2d", "1/3", "2/3", 0.2964], ["O", "2d", "1/3", "2/3", 0.1222], ["O", "6g", 0.0703, 0.36, 0.3569]], "relaxed_in": "r²SCAN+U (U = 2.5 eV on Fe)", "starting_structure": "a calculated one from the Materials Cloud three-dimensional crystals database, as copied in the data set Massive Atomic Diversity"}, "ground_state": {"method": "r²SCAN+U", "program": "dft", "energy_above_hull_meV_per_atom": 0, "magnetic_order": "antiferromagnetic"}, "notes_on_the_results": {"notes": ["The conductivity isn't settled, since the calculation gives its phonons a mean width of 10.7% of their frequencies, which is too wide for the method, whose limit is 8%. That width may be the method's error, since the crystal has stiff bonds, with phonons up to 1272 cm⁻¹, and where such bonds swing, as in a molecular ion, this method can overstate four-phonon scattering. Without four-phonon scattering, whose calculated rates are unsure once they are so high, the mean width would be 4.4%. The fitted force constants give no imaginary phonon.", "The solution itself came to 1.05 W/(m K), as a mean over directions. That and the figures below may be far off, and count as no values. In our tests, crystals that were too anharmonic mostly came out at 0.4 to 0.9 times their measured conductivities, but CuI at 4 times. The force constants were fitted to the forces in 58 randomly displaced supercells, with Born charges found by perturbation theory with PBEsol+U, on the crystal as relaxed in that, with a U of 3.5 eV on Fe.", "By direction, the solution came to 1.26 W/(m K) in the plane of a and b, and 0.64 along c.", "The forces are those of the antiferromagnetic state that was calculated, at 0 K. Its spins then have less symmetry than the crystal, so the fit averages the force constants over their domains, and misses the harmonic forces by 0.6%. Heat that the spins carry is left out, and so is their scattering of phonons. That scattering would lower the lattice's part, above all where the spins are disordered. In our test at 300 K, MnF₂, MnO and MnTe, and NiO and Fe₂O₃ with a U, came out at 0.7 to 1.4 times their measured conductivities, but Cr₂O₃ at 3.4 times.", "The heat capacity is 2.50 MJ/(m³ K). In displacements as large as classical thermal motion's, the cubic forces are 19% of the harmonic ones. The strongest bonds set that figure, which says little of a loosely held atom. Over all the modes, most of which carry little heat, the phonons' widths are on average 10.7% of their frequencies, and would be 4.4% without four-phonon scattering. Four-phonon collisions make 37% of the scattering of those that carry the heat.", "Half of the heat is carried by phonons below 59 cm⁻¹, and nine tenths below 349, in a spectrum that reaches 1272 and whose widest gap runs from 647 to 1012. Half is carried by free paths of over 1.9 nm, in modes that hold 1.9% of the heat capacity. Half is carried by phonons that are faster than 2.5 km/s, and half by those that live longer than 0.84 ps. These medians follow whichever modes still carry the heat, so more scattering can raise them.", "By frequency, in steps of 200 cm⁻¹ from zero, the shares of the heat are 78, 13, 1, 2, 0 and 5%, with 2% above 1200. By branch, counted from the lowest at each wavevector, the first 6 carry 15, 16, 23, 4, 8 and 5%, and the other 30 together 28%.", "These are the 8 modes with the largest shares of the heat on this mesh of 847 wavevectors, each with its number of equivalent wavevectors, its frequency, speed and lifetime, and their joint share: branch 3 at q = (1/11, 0, 0), ×6, 34 cm⁻¹, 4.5 km/s, 6.9 ps, 7.5%; branch 2 at q = (1/11, 0, 0), ×6, 24 cm⁻¹, 3.0 km/s, 10 ps, 5.0%; branch 3 at q = (0, 0, 1/7), ×2, 18 cm⁻¹, 3.1 km/s, 24 ps, 3.3%; branch 3 at q = (1/11, 0, 1/7), ×6, 40 cm⁻¹, 4.2 km/s, 3.4 ps, 2.6%; branch 3 at q = (0, 1/11, 1/7), ×6, 40 cm⁻¹, 4.3 km/s, 2.6 ps, 2.1%; branch 1 at q = (1/11, 0, 0), ×6, 18 cm⁻¹, 2.6 km/s, 5.5 ps, 2.0%; branch 1 at q = (0, 1/11, 1/7), ×6, 19 cm⁻¹, 1.9 km/s, 9.8 ps, 1.5%; branch 2 at q = (1/11, 0, 1/7), ×6, 28 cm⁻¹, 3.0 km/s, 3.6 ps, 1.4%. The modes nearest Γ also stand for the longer waves that the mesh misses, so their shares, and those of the lowest frequencies, depend on the mesh. The four-phonon rates are sampled at random, so the lifetime and share of a mode that is scattered mostly that way can be far off.", "It would be 50% higher without four-phonon scattering, the same with one isotope of each element, and the same by relaxation times. Tunnelling between modes gives 41% of it, or 0.44 W/(m K), which is left out of the shares of the heat above. Our own correction for the longest sound waves, which phono3py's mesh samples poorly, gives 7% of the conductivity. In grains of 100 nm, whose walls scatter every phonon, it is 1.00 W/(m K), or 95% as much. That includes 0.44 W/(m K) of tunnelling, which was calculated again with the walls' scattering added to the modes' widths. Of the heat in those grains, tunnelling aside, half is carried below 70 cm⁻¹ and nine tenths below 359, and the lowest three branches carry 51%. With tunnelling, the conductivity within such a grain is 1.20 W/(m K) along a, 1.20 along b and 0.60 along c. Tunnelling isn't calculated again for the mean values without four-phonon scattering and with one isotope of each element, but is held at 0.44 W/(m K).", "By the fitted force constants, the lowest optical mode at Γ is 73 cm⁻¹, with 69% of its kinetic energy on Rb and 20% on O (18% on O2); and the lowest mode of the waves that double the cell, at A, is 43 cm⁻¹, moving the atoms mostly perpendicular to c, with 52% of its kinetic energy on O (46% on O2), 24% on S and 24% on Fe. A mode can be low because its atoms are heavy, so these shares needn't show which atom is held most loosely.", "At 600 K its phonons are strongly damped. Heat then also shifts their frequencies, which is left out, and can change the value by a third or more. The widths and the four-phonon share may be too high, and the conductivity too low, since the crystal has stiff bonds, with phonons up to 1272 cm⁻¹, and where such bonds swing, as in a molecular ion, this method can overstate four-phonon scattering.", "A separate calculation of its harmonic spectrum, by frozen waves, found no imaginary mode at its own wavevectors."]}, "run_times": {"this_property": ["Drawing of randomly displaced supercells: 3 s on 4 vCPUs (AMD EPYC).", "r²SCAN+U single point, 62 runs (spin-polarised): from 11 s (72 atoms, 3 k-points) to 38 s (120 atoms, 4 k-points) on 16 vCPUs (AMD EPYC), summing to 23 min.", "PBEsol+U single point (24 atoms, 24 k-points, spin-polarised): 19 s on 4 vCPUs (AMD EPYC).", "PBEsol+U single point (24 atoms, 128 k-points, spin-polarised): 14 s on 16 vCPUs (AMD EPYC).", "PBEsol+U relaxation (24 atoms, 24 k-points, spin-polarised, 6 steps): 14 s on 16 vCPUs (AMD EPYC).", "PBEsol+U single point with band energies, 2 runs (24 atoms, 128 k-points, spin-polarised): 19 s (bands at 14 k-points) and 28 s (bands at 110 k-points) on 16 vCPUs (AMD EPYC).", "PBEsol+U DFPT permittivity and Born charges with their ground state (24 atoms, 48 k-points, further k-points of its own for the field's response, spin-polarised): 50 s on 16 vCPUs (AMD EPYC).", "phono3py and FourPhonon, phonon Boltzmann transport with three-phonon scattering and randomly sampled four-phonon processes, after a fit of force constants to given forces (12 atoms, 847 three-phonon q-points): 4.6 min on 16 vCPUs (AMD EPYC).", "Together these used 7.9 vCPU-hours."]}}